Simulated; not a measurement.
{"formula": "Ca2MnPd5Cu2", "space_group": "P4/mbm", "property": "magnetic ground state among collinear orders", "method": {"name": "r²SCAN", "program": "dft", "known_error": "On metals of V to Ni other than oxides and halides in our tests, it told rightly whether a magnet has a net moment or is an antiferromagnet in 82 of 96, made strong magnets' net moments 14% too large on average, and gave moments to 13 of 22 that have no magnetic order. Its competing phases and elements may have used any of our builds. Put on one zero, their energies agreed within 0.13 meV per atom in nine of ten, but about one magnetic run in fifty ended in another state."}, "notes": ["The moments are spins alone, and a site's is that within a sphere whose radius is about 0.4 of its atom's shortest bond.", "Plain r²SCAN's moments in the antiferromagnetic metals that we tested were about right where the measured ones are large, but 1 to 2 μB too high where those are about 2 μB or less. Plain r²SCAN also gives moments, small or large, to many metals that have no magnetic order."], "caution": "Some of these results are doubtful; see the notes after them.", "values": {"magnetic_order": "antiferromagnetic", "kind_of_order_is_decided_in_this_method": true, "net_moment_μB_per_formula_unit": 0.0, "site_moments_μB": {"Mn": [4.32, -4.32]}, "list_of_orders": [{"order": "the ground state's order (spins opposed in all of the Mn–Mn pairs at 3.80 Å and all at 6.66 Å)", "energy_meV_per_magnetic_atom": -17.2}, {"order": "spins opposed in all of the Mn–Mn pairs at 3.80 Å and none at 6.66 Å", "energy_meV_per_magnetic_atom": -5.9}, {"order": "spins opposed in none of the Mn–Mn pairs at 3.80 Å and all at 6.66 Å", "energy_meV_per_magnetic_atom": -1.4}, {"order": "parallel spins", "energy_meV_per_magnetic_atom": 0}]}, "structure": {"cell": {"a": 9.434, "c": 3.788}, "sites": [["Ca", "4g", 0.1751, 0.6751, 0], ["Mn", "2a", 0, 0, 0], ["Pd", "2c", 0, 0.5, 0.5], ["Pd", "8j", 0.0649, 0.2026, 0.5], ["Cu", "4g", 0.3771, 0.8771, 0]], "relaxed_in": "r²SCAN", "starting_structure": "a calculated one from the Alexandria database"}, "ground_state": {"method": "r²SCAN", "program": "dft", "energy_above_hull_meV_per_atom": 65}, "notes_on_the_results": {"notes": ["By their coarse meshes of k-points, the list's energies can be several meV off.", "Spins are opposed in all of the Mn–Mn pairs at 3.79 Å.", "This is the lowest state found from six collinear starts. The list's distances and energies, per Mn, are from rougher runs with fewer k-points, on the structure relaxed from parallel spins. With the two compared states relaxed and with the full k-points, this state lies 9.9 meV per Mn below parallel spins. The list leaves out further states, from +6.3 up."]}}